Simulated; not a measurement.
{"formula": "Tl2Mg2USe6", "space_group": "C2/m", "property": "electric field gradients and quadrupole couplings", "method": {"name": "r²SCAN+rVV10", "program": "dft", "known_error": "In our tests on 74 crystals, 83 quadrupole couplings of various elements lay typically 10% from the measured ones, and within 25% four times in five, though small ones can be far off."}, "notes": ["The gradients are for atoms at rest. Vzz is the tensor's principal value of largest size. A coupling is the size of eQVzz/h, for the isotope's tabulated quadrupole moment Q (Stone, IAEA, INDC(NDS)-0833, 2021). A site's number counts its element's sites in the structure's order. The gradients are calculated with harder PAW data than usual, which can change the gradients at elements other than U by about a tenth.", "Spin–orbit coupling is left out, which can move the gradients at and beside Tl and U. In our tests it moved some heavy elements' by next to nothing, and Bi's in Bi₂Se₃ by over half.", "The remaining notes are on the crystal's structure and ground state.", "Without spin–orbit coupling, a narrow gap in r²SCAN+rVV10 of a compound of Sb, Te, Hg or Tl can be too wide as well as too narrow.", "With spin–orbit coupling a gap in r²SCAN+rVV10 is usually too narrow, so it needn't be nearer the real one than the gap without."], "caution": "Some of these results are doubtful; see the notes after them.", "structure": {"cell": {"a": 6.725, "b": 11.76, "c": 8.052, "beta": 106.69}, "sites": [["Tl", "4g", 0, 0.1664, 0], ["Mg", "4h", 0, 0.3298, 0.5], ["U", "2c", 0, 0, 0.5], ["Se", "4i", 0.2608, 0, 0.3001], ["Se", "8j", 0.2331, 0.1622, 0.7003]], "relaxed_in": "r²SCAN+rVV10", "starting_structure": "a calculated one from the Alexandria database"}, "values": {"sites": {"Tl": {"Vzz_1e21_V_per_m2": -7.23, "asymmetry": 0.19}, "Mg": {"Vzz_1e21_V_per_m2": 0.014, "asymmetry": 0.61, "isotope": "25Mg", "quadrupole_coupling_size_MHz": 0.065, "highest_NQR_line_MHz": 0.018}, "U": {"Vzz_1e21_V_per_m2": -3.52, "asymmetry": 0.43, "Vzz_axis": "at 68° to its shortest bond (to Se)"}, "Se1": {"Vzz_1e21_V_per_m2": -5.32, "asymmetry": 0.81}, "Se2": {"Vzz_1e21_V_per_m2": 4.74, "asymmetry": 0.41}}}, "ground_state": {"method": "r²SCAN+rVV10", "program": "dft", "energy_above_hull_meV_per_atom": 60, "magnetic_order": "none"}, "notes_on_the_results": {"notes": ["Where the asymmetry is near 1, Vzz's sign and axis say little."]}, "run_times": {"this_property": ["r²SCAN+rVV10 single point with electric field gradients (11 atoms, 180 k-points, 800 eV cutoff): 74 s on 16 vCPUs (Intel Xeon)."]}}